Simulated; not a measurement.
{"conductor": "TaN (WC type)", "boundary": "Σ37 (43-70) twin boundary", "disorientation_deg": 50.6, "series": ["The resistance of grain boundaries in TaN (WC type): twins by 180° on planes through [0001]", "The resistance of grain boundaries in TaN (WC type): twins by 180° about the boundary's normal", "The resistance of the Σ37 (43-70) twin boundary in WC type conductors"], "method": "Landauer transmission at zero bias between two semi-infinite perfect crystals, from plane-wave PAW DFT in our DFT code, in r²SCAN, PBEsol and LAK (the meta-GGA of Lebeda, Aschebrock and Kümmel), all on one structure. The junction's potential comes from a slab of 368 atoms, with about 25 Å or more of each crystal, k-points that span 57 Å or more, Fermi–Dirac occupations at 300 K and no search for lower electronic states. Each crystal's potential comes from a bulk run of its own. The plane waves fade out smoothly around 510 eV in r²SCAN, 480 eV in PBEsol and 570 eV in LAK. The conductance per area, G, is averaged over the electrons' energies at 300 K, with the atoms at rest, and is summed over 632 inequivalent k-points in r²SCAN, which the program refined. With G₁ and G₂ the perfect crystals' ballistic conductances, the specific resistance is 1/G − (1/G₁ + 1/G₂)/2, a formula that takes the arriving electrons' directions to be randomised. 1 fΩ m² is 10⁻¹⁵ Ω m². In r²SCAN, PBEsol and LAK we left out the program's second self-consistent run, at 300 K and on refined k-points.", "structure_found_by": "The clean boundary is flat, ordered and at 0 K. 2,557 trials on interatomic potentials, ranked by the learned potential PET-MAD, proposed its forms, at the crystal's own composition. r²SCAN relaxed the best in a periodic bicrystal, whose boundaries are about 15 Å apart, and this is the lowest that ended soundly, or the simplest that ties with it. It was then set between two perfect crystals at r²SCAN's lattice, which were held at the offset of that bicrystal's grains, and r²SCAN relaxed the 27 Å between them again, in a slab with about 7 Å or more of each.", "tests": "On 15 ordered grain boundaries in 11 conductors, 25 Å of each crystal in the slab changed the resistance by at most 0.5%. Relaxing a region about 10 Å thicker around each of those boundaries changed its resistance by at most 2%. As a second code, SIESTA with TBtrans repeated 200 of our smaller ordered boundaries in PBEsol, on the same structures and by the same formula. Of those, 95 had a guest, and 183 were drawn at random. It gave no result on 2 more. Our DFT code's whole resistance differed from SIESTA's by a median 1.3%, and by at most 20%.", "lab_check": "We found no usable measurement of the resistance of a boundary or fault in such a compound. On elemental metals' clean boundaries this method missed its lab check, as in earlier studies, since real polycrystals resisted up to several times as much.", "doubts": ["Some of these results are doubtful; see the notes after them."], "results": {"r²SCAN": {"specific_resistance_fOhm_m2": 348, "conductance_per_fOhm_m2": 0.002655, "perfect_crystal's_ballistic_conductance_per_fOhm_m2": 0.0348, "percent_of_channels_reflected": 92.4, "program's_estimate_of_the_k_sum's_error_in_the_conductance_percent": 1.0}, "PBEsol": {"specific_resistance_fOhm_m2": 125, "conductance_per_fOhm_m2": 0.006782, "perfect_crystal's_ballistic_conductance_per_fOhm_m2": 0.0454, "percent_of_channels_reflected": 85.0, "program's_estimate_of_the_k_sum's_error_in_the_conductance_percent": 1.0}, "LAK": {"specific_resistance_fOhm_m2": 835, "conductance_per_fOhm_m2": 0.001151, "perfect_crystal's_ballistic_conductance_per_fOhm_m2": 0.0289, "percent_of_channels_reflected": 96.0, "program's_estimate_of_the_k_sum's_error_in_the_conductance_percent": 1.0}, "PBEsol+SOC": {"no_result": "It ran out of memory."}}, "range_across_methods_as_percent_of_their_mean": 162.7, "resistivity_that_one_such_boundary_across_a_line_every_10_nm_would_add_uOhm_cm": {"r²SCAN": 3480, "PBEsol": 1250, "LAK": 8350}, "copper_calculated_likewise": {"boundary": "Σ5 (210)[001] symmetric tilt boundary", "specific_resistance_fOhm_m2": {"r²SCAN": 0.142, "PBEsol": 0.14, "LAK": 0.146}, "this_boundary's_over_that": {"r²SCAN": 2500, "PBEsol": 890, "LAK": 5700}}, "the_boundary": {"about": "In r²SCAN, for the clean boundary in the periodic bicrystal. A bond joins unlike atoms within 2.78 Å. An atom is disturbed if its neighbours lie, as a root mean square, over a tenth of the shortest bond from their places in either grain.", "lattice_constants_A": [2.937, 2.937, 2.885], "energy_J_m2": 2.202, "excess_volume_A3_per_A2": 0.18, "repeat's_area_A2": 51.5, "the_boundary's_plane_is": "no mirror or glide plane", "disturbed_atoms_per_nm2": 54.3, "net_bonds_missing_per_nm2": 13.6, "shortest_distances_A": {"bicrystal": {"N–N": 2.53, "N–Ta": 2.04, "Ta–Ta": 2.76}, "bulk": {"N–N": 2.88, "N–Ta": 2.23, "Ta–Ta": 2.88}}}, "its_electrons": {"method": "r²SCAN", "percent_reflected_at_0.15_eV_below_the_Fermi_level_at_it_and_0.15_eV_above": [83, 94, 86]}, "structure": {"repeat_in_the_plane_A": [[2.8847, 0.0, 0.0], [0.0, 17.8621, 0.0]], "lower_crystal": {"fills_the_heights_below_A": 1.331, "vectors_A": [[2.8847, 0.0, 0.0], [0.0, 17.8621, 0.0], [0.0, 5.069, 0.4181]], "atoms_A": [["Ta", 2.164, 16.662, 7.253], ["N", 3.606, 17.386, 8.786]]}, "atoms_between_A": [["Ta", 2.164, 17.152, 1.401], ["N", 0.721, 2.667, 1.688], ["Ta", 2.164, 4.353, 1.827], ["N", 0.721, 7.723, 2.101], ["Ta", 2.164, 9.412, 2.234], ["N", 0.721, 12.802, 2.503], ["Ta", 2.164, 14.496, 2.642], ["N", 0.721, 0.022, 2.936], ["Ta", 2.164, 1.71, 3.085], ["N", 0.721, 5.07, 3.37], ["Ta", 2.164, 6.754, 3.502], ["N", 0.721, 10.133, 3.759], ["Ta", 2.164, 11.828, 3.887], ["N", 0.721, 15.232, 4.165], ["Ta", 2.164, 16.925, 4.321], ["N", 0.721, 2.432, 4.632], ["Ta", 2.164, 4.113, 4.777], ["N", 0.721, 7.47, 5.037], ["Ta", 2.164, 9.158, 5.156], ["N", 0.721, 12.562, 5.399], ["Ta", 2.164, 14.262, 5.538], ["N", 0.721, 17.661, 5.86], ["Ta", 2.164, 1.482, 6.032], ["N", 0.721, 4.826, 6.329], ["Ta", 2.164, 6.505, 6.452], ["N", 0.721, 9.878, 6.673], ["Ta", 2.164, 11.578, 6.779], ["N", 0.721, 15.007, 7.053], ["Ta", 2.164, 16.703, 7.233], ["N", 0.721, 2.205, 7.594], ["Ta", 2.164, 3.878, 7.751], ["N", 0.721, 7.216, 7.986], ["Ta", 2.164, 8.901, 8.08], ["N", 0.721, 12.311, 8.275], ["Ta", 2.164, 14.023, 8.403], ["N", 0.721, 17.444, 8.78], ["Ta", 2.164, 1.262, 8.999], ["N", 0.721, 4.588, 9.316], ["Ta", 2.164, 6.259, 9.427], ["N", 0.721, 9.623, 9.587], ["Ta", 2.164, 11.319, 9.654], ["N", 0.721, 14.772, 9.896], ["Ta", 2.164, 16.476, 10.118], ["N", 0.721, 1.983, 10.591], ["Ta", 2.164, 3.65, 10.764], ["N", 0.721, 6.979, 10.951], ["Ta", 2.164, 8.664, 11.013], ["N", 0.721, 12.055, 11.111], ["Ta", 2.164, 13.756, 11.207], ["N", 0.721, 17.253, 11.714], ["Ta", 2.164, 1.062, 12.029], ["N", 0.721, 4.339, 12.385], ["Ta", 2.164, 6.041, 12.462], ["N", 0.721, 9.41, 12.531], ["Ta", 2.164, 11.116, 12.557], ["N", 0.721, 14.485, 12.675], ["Ta", 2.164, 16.139, 12.912], ["N", 0.721, 1.767, 13.491], ["N", 0.721, 6.9, 13.727], ["N", 0.721, 11.979, 13.758], ["Ta", 2.164, 3.308, 13.902], ["Ta", 2.164, 8.502, 13.997], ["Ta", 2.164, 13.539, 14.041], ["N", 2.164, 17.397, 14.875], ["Ta", 0.721, 15.916, 15.281], ["Ta", 0.721, 10.902, 15.523], ["Ta", 0.721, 5.858, 15.585], ["N", 2.164, 12.458, 15.765], ["N", 2.164, 7.455, 15.815], ["N", 2.164, 2.342, 15.95], ["Ta", 0.721, 0.741, 15.983], ["N", 2.164, 15.166, 16.739], ["Ta", 0.721, 13.472, 16.855], ["N", 2.164, 10.109, 16.999], ["Ta", 0.721, 8.411, 17.016], ["N", 2.164, 5.058, 17.131], ["Ta", 0.721, 3.367, 17.201], ["N", 2.164, 0.034, 17.694], ["Ta", 0.721, 16.201, 18.013], ["N", 2.164, 12.764, 18.373], ["Ta", 0.721, 11.063, 18.433], ["N", 2.164, 7.686, 18.564], ["Ta", 0.721, 5.998, 18.623], ["N", 2.164, 2.675, 18.84], ["Ta", 0.721, 0.999, 19.045], ["N", 2.164, 15.464, 19.528], ["Ta", 0.721, 13.757, 19.696], ["N", 2.164, 10.331, 19.915], ["Ta", 0.721, 8.641, 19.983], ["N", 2.164, 5.286, 20.164], ["Ta", 0.721, 3.612, 20.276], ["N", 2.164, 0.275, 20.641], ["Ta", 0.721, 16.447, 20.859], ["N", 2.164, 13.018, 21.192], ["Ta", 0.721, 11.314, 21.302], ["N", 2.164, 7.923, 21.503], ["Ta", 0.721, 6.24, 21.599], ["N", 2.164, 2.905, 21.855], ["Ta", 0.721, 1.229, 22.021], ["N", 2.164, 15.705, 22.39], ["Ta", 0.721, 14.003, 22.55], ["N", 2.164, 10.587, 22.806], ["Ta", 0.721, 8.894, 22.912], ["N", 2.164, 5.531, 23.14], ["Ta", 0.721, 3.853, 23.27], ["N", 2.164, 0.5, 23.583], ["Ta", 0.721, 16.673, 23.754], ["N", 2.164, 13.266, 24.062], ["Ta", 0.721, 11.568, 24.191], ["N", 2.164, 8.178, 24.436], ["Ta", 0.721, 6.492, 24.555], ["N", 2.164, 3.138, 24.824], ["Ta", 0.721, 1.455, 24.973], ["N", 2.164, 15.938, 25.287], ["Ta", 0.721, 14.242, 25.435], ["N", 2.164, 10.843, 25.708], ["Ta", 0.721, 9.15, 25.834], ["N", 2.164, 5.779, 26.094], ["Ta", 0.721, 4.094, 26.23], ["N", 2.164, 0.729, 26.519], ["Ta", 0.721, 16.901, 26.669], ["N", 2.164, 13.509, 26.956], ["Ta", 0.721, 11.816, 27.093], ["N", 2.164, 8.433, 27.362], ["Ta", 0.721, 6.744, 27.496], ["N", 2.164, 3.374, 27.773], ["Ta", 0.721, 1.687, 27.913], ["N", 2.164, 16.166, 28.202]], "upper_crystal": {"fills_the_heights_above_A": 28.269, "vectors_A": [[-2.8847, 0.0, 0.0], [0.0, -17.8621, 0.0], [0.0, -5.069, 0.4181]], "atoms_A": [["Ta", 0.721, 1.2, 22.067], ["N", -0.721, 0.476, 23.6]]}}, "notes_on_the_results": {"doubts": ["In r²SCAN, PBEsol and LAK: a crystal has few channels. "]}, "run_times": ["r²SCAN relaxation between two leads, in our DFT code (194 atoms): 1,341 s on 32 vCPUs (AMD EPYC).", "r²SCAN transmission in our DFT code, in which at least one calculation stopped for want of memory: 3 s on 32 vCPUs (AMD EPYC).", "r²SCAN transmission in our DFT code (368 atoms): 827 s on one H100.", "PBEsol transmission in our DFT code, in which at least one calculation stopped for want of memory: 2 s on 32 vCPUs (AMD EPYC).", "PBEsol transmission in our DFT code (368 atoms): 659 s on one H100.", "LAK transmission in our DFT code, in which at least one calculation stopped for want of memory: 3 s on 32 vCPUs (AMD EPYC).", "LAK transmission in our DFT code (368 atoms): 1,012 s on one H100.", "transmission in our DFT code, with no result as it ran out of memory, 3 runs: 6 to 11 s each on one H100.", "PBEsol+SOC transmission in our DFT code, in which at least one calculation stopped for want of memory, 3 runs: 4 to 11 s each on 32 vCPUs (Intel Xeon)."]}